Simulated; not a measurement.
{"film": "amorphous In–Ga–Zn oxide (In:Ga:Zn = 2:2:1)", "defect": "none", "method": "Plane-wave PAW DFT in VASP 6.6.1, with the potentials In_d, Ga_d_GW, Zn, O and H, at 450 eV, in a periodic amorphous cell of about 72 metal atoms, made self-consistent at the one k-point (¼, ¼, ¼). Each run begins with a rough one in PBEsol, which in a charged cell gives a BRMIX warning, as it starts from neutral atoms. Every run is a single point at a structure that r²SCAN relaxed in our DFT code, in a cell that a learned potential had quenched. r²SCAN and LAK are meta-GGAs, and HSE06 is a screened hybrid. A quadrupole coupling, as NMR sees it, is C_Q = eQV_zz/h, where V_zz is the largest principal value in size of the electric field gradient at the nucleus, with the atoms at rest and no spin. η is that tensor's asymmetry, from 0 to 1, and near 1 the sign of C_Q means little. Q is 2.85783 for ²H, −25.58 for ¹⁷O, 772 for ¹¹⁵In, 107 for ⁷¹Ga and 122 for ⁶⁷Zn, in mb (Pyykkö, Mol. Phys. 116, 1328, 2018), the last good to 8%. The cores are frozen, so their polarisation is left out. Semicore r²SCAN frees the s and p shells under the metals' d shells, with their _sv_GW potentials at 520 eV. In, Ga and Zn count as bonded to O within 2.65, 2.35 and 2.5 Å, and to H within 2.45, 2.2 and 2.25, and H to O within 1.3.", "film's_making": "The film is modelled by 8 cubic, periodic and stoichiometric cells of 168 atoms, with no surface and no hydrogen of their own. A learned potential cooled each from a melt, at 10 K/ps from 1,900 to 700 K, at no pressure. r²SCAN relaxed the cells to zero pressure, though a cube keeps a shear stress of about 1 GPa, and aged them: it put a vacancy (neutral, and +2) or a proton at each O, or a hydride beside each metal atom, relaxed, undid that and relaxed again, and kept any form that was over 0.04 eV lower with no O–O or metal–metal bond. A wider search can still find lower ones. A sputtered or ALD film isn't made so, and its structure may differ.", "known_errors": "Against PySCF's r²SCAN with all electrons in 11 small molecules, the gradients at In, Ga and Zn were on average 10 to 12% too small with the usual potentials, and 2 to 4% with semicore ones, which free the next s and p shells. With either they were about 4% too small at O, and 3% too large at H. In four cells of amorphous InGaZnO₄, semicore potentials raised In's by 10%, Ga's by 9% and Zn's by 4%. No value here is corrected for that. In five defects' cells with the usual potentials, a cutoff of 600 eV or four k-points moved an element's in r²SCAN by under 1% on average. No larger cell was tried, and no second code has repeated a film.", "lab_check": "Against seven measured couplings of Zn, Ga and O in crystalline oxides and hydroxides, r²SCAN's median miss was 20%, which misses our bar of 15%, LAK's 20% and HSE06's 18%. r²SCAN's were 20 to 26% too small at three Ga, 43% at the one Zn, and up to 17% too large at three O. With semicore potentials, which we tried afterwards, its median miss was 18%. We found none at In or H, or in a film.", "series": "Quadrupole couplings: perfect cells of amorphous In–Ga–Zn oxide (In:Ga:Zn = 2:2:1)", "cell": {"name": "cell 3", "atoms": "In28 Ga28 Zn14 O98", "side_Å": 12.84, "film's_density_g/cm³": 5.88}, "¹¹⁵In": {"columns": "the atom (and its neighbours), its shortest and longest bonds in Å, C_Q in MHz in r²SCAN, LAK, HSE06 and semicore r²SCAN, and η in r²SCAN", "rows": ["0 (6 O) 2.09 2.33 -149 -148 -158 -157 0.73", "1 (6 O) 2.11 2.28 107 106 115 122 0.18", "2 (6 O) 2.07 2.60 -163 -162 -172 -172 0.57", "3 (6 O) 2.05 2.39 221 219 231 247 0.84", "4 (6 O) 2.10 2.50 -255 -252 -270 -270 0.35", "5 (6 O) 2.11 2.40 -238 -236 -249 -242 0.23", "6 (6 O) 2.12 2.35 -166 -164 -176 -184 0.58", "7 (6 O) 2.07 2.48 -277 -276 -291 -288 0.73", "8 (5 O) 2.06 2.23 163 162 172 -177 0.89", "9 (6 O) 2.12 2.45 224 221 236 253 0.63", "10 (5 O) 2.02 2.30 -246 -243 -259 -260 0.77", "11 (6 O) 2.11 2.54 -115 -114 -122 -123 0.41", "12 (5 O) 2.06 2.26 282 277 298 308 0.61", "13 (6 O) 2.06 2.32 -263 -262 -279 -282 0.62", "14 (6 O) 2.12 2.43 170 170 179 188 0.75", "15 (6 O) 2.10 2.29 149 147 155 161 0.93", "16 (6 O) 2.05 2.55 -251 -251 -265 -284 0.81", "17 (5 O) 2.06 2.40 -298 -295 -315 -330 0.44", "18 (4 O) 2.02 2.12 349 342 366 373 0.77", "19 (5 O) 2.06 2.28 -179 -176 -191 -197 0.49", "20 (6 O) 2.13 2.24 129 127 135 155 0.90", "21 (6 O) 2.13 2.35 138 136 143 155 0.30", "22 (6 O) 2.09 2.30 -137 -135 -144 -151 0.70", "23 (6 O) 2.11 2.35 178 175 185 191 0.37", "24 (6 O) 2.05 2.60 -265 -264 -279 -286 0.65", "25 (6 O) 2.08 2.36 164 161 171 174 0.38", "26 (5 O) 2.04 2.24 194 192 203 204 0.79", "27 (6 O) 2.10 2.33 -151 -151 -158 -160 0.83"], "mean_size_of_C_Q_MHz": {"all": {"r²SCAN": 201, "LAK": 199, "HSE06": 211, "semicore r²SCAN": 218}, "the 6 with 5 O": {"r²SCAN": 227, "LAK": 224, "HSE06": 240, "semicore r²SCAN": 246}, "the 21 with 6 O": {"r²SCAN": 186, "LAK": 185, "HSE06": 196, "semicore r²SCAN": 202}}}, "⁷¹Ga": {"columns": "the atom (and its neighbours), its shortest and longest bonds in Å, C_Q in MHz in r²SCAN, LAK, HSE06 and semicore r²SCAN, and η in r²SCAN", "rows": ["28 (5 O) 1.90 2.02 9.8 9.9 10.2 10.7 0.76", "29 (4 O) 1.81 1.87 -15.8 -16.0 -16.8 -17.4 0.83", "30 (5 O) 1.90 2.06 -9.8 -9.9 -10.2 -11.4 0.42", "31 (5 O) 1.85 2.07 -15.2 -15.5 -15.7 -16.2 0.71", "32 (4 O) 1.81 1.90 16.5 16.7 17.1 17.7 0.68", "33 (4 O) 1.81 1.95 18.0 18.0 18.5 19.8 0.61", "34 (4 O) 1.81 1.90 18.4 18.5 19.2 20.4 0.44", "35 (4 O) 1.83 1.92 22.8 22.9 23.7 24.9 0.53", "36 (5 O) 1.86 2.11 19.1 19.2 19.8 20.3 0.42", "37 (4 O) 1.82 1.87 -12.4 -12.4 -12.9 -13.7 0.30", "38 (4 O) 1.80 1.89 19.9 19.8 20.8 21.6 0.54", "39 (5 O) 1.88 1.98 -8.2 -8.1 -8.3 -8.7 0.76", "40 (4 O) 1.80 1.88 15.6 15.7 16.3 17.2 0.80", "41 (4 O) 1.84 1.90 12.9 13.0 13.4 14.3 0.93", "42 (4 O) 1.83 1.91 -14.6 -14.7 -15.3 -16.5 0.26", "43 (4 O) 1.81 1.88 -21.5 -21.6 -22.8 -23.5 0.27", "44 (5 O) 1.84 2.31 -23.6 -23.8 -24.7 -25.8 0.23", "45 (4 O) 1.80 1.98 28.0 28.2 29.4 30.4 0.21", "46 (4 O) 1.80 1.90 -21.2 -21.3 -22.2 -23.0 0.49", "47 (4 O) 1.79 1.88 -24.4 -24.4 -25.5 -26.6 0.60", "48 (4 O) 1.85 1.90 13.9 14.0 14.3 15.5 0.95", "49 (5 O) 1.90 1.97 13.8 13.7 14.1 14.9 0.38", "50 (5 O) 1.83 2.00 -8.4 -8.4 -8.9 -9.1 0.76", "51 (4 O) 1.80 1.92 20.4 20.5 21.3 22.3 0.66", "52 (4 O) 1.81 1.87 -13.5 -13.7 -14.3 -14.4 0.70", "53 (4 O) 1.82 1.89 12.0 11.8 12.3 13.2 0.22", "54 (5 O) 1.87 2.09 -20.0 -20.1 -20.8 -21.5 0.10", "55 (5 O) 1.88 2.22 -27.2 -27.6 -28.3 -29.3 0.52"], "mean_size_of_C_Q_MHz": {"all": {"r²SCAN": 17.0, "LAK": 17.1, "HSE06": 17.7, "semicore r²SCAN": 18.6}, "the 18 with 4 O": {"r²SCAN": 17.9, "LAK": 18.0, "HSE06": 18.7, "semicore r²SCAN": 19.6}, "the 10 with 5 O": {"r²SCAN": 15.5, "LAK": 15.6, "HSE06": 16.1, "semicore r²SCAN": 16.8}}}, "⁶⁷Zn": {"columns": "the atom (and its neighbours), its shortest and longest bonds in Å, C_Q in MHz in r²SCAN, LAK, HSE06 and semicore r²SCAN, and η in r²SCAN", "rows": ["56 (6 O) 1.99 2.37 18.9 19.4 19.1 19.7 0.49", "57 (4 O) 1.91 2.09 28.5 28.9 29.0 29.5 0.53", "58 (3 O) 1.85 2.03 46.4 47.2 47.2 49.1 0.75", "59 (4 O) 1.88 2.10 -20.6 -20.8 -21.5 -21.4 0.86", "60 (5 O) 1.96 2.11 30.1 30.6 30.1 30.3 0.14", "61 (4 O) 1.92 2.12 23.6 24.0 23.9 24.1 0.90", "62 (4 O) 1.91 2.02 21.8 22.2 22.2 22.2 0.83", "63 (4 O) 1.93 2.14 20.7 21.1 21.3 22.1 0.86", "64 (3 O) 1.88 1.98 46.7 47.6 47.1 49.4 0.53", "65 (4 O) 1.89 2.02 -25.3 -25.4 -26.6 -25.7 0.36", "66 (4 O) 1.93 2.00 15.1 15.3 15.5 16.1 0.68", "67 (5 O) 1.96 2.23 -13.6 -14.0 -14.0 -14.0 0.84", "68 (5 O) 2.00 2.25 12.4 12.7 12.5 13.5 0.58", "69 (4 O) 1.91 2.12 20.9 21.3 21.5 21.8 0.65"], "mean_size_of_C_Q_MHz": {"all": {"r²SCAN": 24.6, "LAK": 25.0, "HSE06": 25.1, "semicore r²SCAN": 25.6}, "the 8 with 4 O": {"r²SCAN": 22.1, "LAK": 22.4, "HSE06": 22.7, "semicore r²SCAN": 22.9}, "the 3 with 5 O": {"r²SCAN": 18.7, "LAK": 19.1, "HSE06": 18.9, "semicore r²SCAN": 19.2}}}, "¹⁷O": {"columns": "the atom (and its neighbours), its shortest and longest bonds in Å, C_Q in MHz in r²SCAN, LAK, HSE06 and semicore r²SCAN, and η in r²SCAN", "rows": ["70 (InGaZn) 1.88 2.07 5.68 5.29 5.90 5.68 0.63", "71 (In2Ga) 1.92 2.18 4.48 4.35 4.59 4.48 0.42", "72 (InGa2) 1.82 2.05 5.20 4.74 5.48 5.21 0.28", "73 (In2GaZn) 1.93 2.15 2.71 2.52 2.82 2.70 0.46", "74 (In2Ga) 1.79 2.24 5.08 4.74 5.30 5.09 0.32", "75 (In2Ga2) 1.91 2.26 -2.41 -2.31 -2.47 -2.41 0.26", "76 (InGa2Zn2) 2.06 2.24 2.41 2.30 2.56 2.43 0.39", "77 (InGa2Zn) 1.87 2.30 -2.63 -2.53 -2.73 -2.64 0.57", "78 (InGa2) 1.80 2.25 4.43 4.04 4.69 4.44 0.49", "79 (In2Ga) 1.82 2.11 5.09 4.67 5.37 5.10 0.27", "80 (InGa2) 1.87 2.33 3.78 3.56 3.92 3.79 0.52", "81 (In2Ga) 1.81 2.13 5.75 5.40 5.96 5.74 0.30", "82 (In2GaZn) 1.97 2.21 1.79 1.69 1.84 1.79 0.57", "83 (InGa2Zn) 1.85 2.45 -2.84 -2.62 -2.94 -2.84 0.92", "84 (In2Ga) 1.81 2.17 4.13 3.90 4.30 4.13 0.73", "85 (In3Zn) 1.93 2.27 1.50 1.37 1.54 1.45 0.40", "86 (InGa2Zn) 1.92 2.19 2.22 2.21 2.27 2.22 0.68", "87 (In3Ga) 1.84 2.40 1.01 0.88 1.11 1.01 0.66", "88 (In2Ga2Zn) 1.90 2.37 -2.39 -2.37 -2.40 -2.39 0.73", "89 (In2Ga) 1.81 2.50 5.59 5.28 5.78 5.60 0.33", "90 (In3Zn) 2.06 2.29 1.99 1.95 2.05 1.98 0.75", "91 (In3Zn) 2.00 2.19 1.34 1.24 1.41 1.35 0.61", "92 (In2Ga2) 1.86 2.31 3.04 2.89 3.19 3.05 0.62", "93 (InGaZn) 1.83 2.09 5.73 5.28 5.96 5.73 0.50", "94 (InGa2Zn) 1.90 2.22 -2.79 -2.72 -2.90 -2.80 0.71", "95 (In3) 2.04 2.08 4.84 4.41 5.14 4.82 0.56", "96 (In3Ga) 1.87 2.28 -2.83 -2.75 -2.90 -2.82 0.56", "97 (In2Ga) 1.83 2.22 3.86 3.61 4.05 3.87 0.42", "98 (In2Zn) 1.89 2.12 5.00 4.70 5.20 5.00 0.42", "99 (InGaZn) 1.83 2.06 5.81 5.33 6.05 5.81 0.64", "100 (In2Zn) 1.97 2.15 4.10 3.85 4.34 4.10 0.69", "101 (In3Ga) 1.88 2.48 3.07 2.80 3.30 3.08 0.83", "102 (In2Ga) 1.84 2.22 5.52 5.13 5.77 5.53 0.85", "103 (In2GaZn) 1.85 2.35 -1.92 -1.75 -2.05 -1.94 0.53", "104 (InGa2Zn) 1.87 2.24 3.45 3.28 3.60 3.46 0.51", "105 (InGa2Zn) 1.88 2.34 3.66 3.45 3.82 3.66 0.88", "106 (InGa2) 1.85 2.10 5.40 5.05 5.60 5.42 0.55", "107 (In2GaZn) 1.88 2.33 1.93 -1.83 1.96 1.93 0.96", "108 (InGa2) 1.85 2.15 4.10 3.84 4.30 4.11 0.35", "109 (In2Ga) 1.92 2.10 4.56 4.16 4.81 4.56 0.44", "110 (In2Zn) 1.93 2.09 5.67 5.12 5.97 5.67 0.10", "111 (InGaZn2) 1.89 2.24 -2.62 -2.58 -2.70 -2.63 0.63", "112 (In3) 2.02 2.32 4.48 4.14 4.72 4.48 0.49", "113 (In2Ga) 1.84 2.13 3.75 3.47 3.96 3.76 0.62", "114 (InGa2Zn) 1.93 2.18 3.14 2.96 3.31 3.15 0.48", "115 (InGaZn2) 1.85 2.21 -2.05 -1.96 -2.11 -2.06 0.78", "116 (In3Zn) 1.96 2.19 2.65 2.43 2.85 2.66 0.75", "117 (InGaZn) 1.84 2.17 3.64 3.45 3.79 3.64 0.92", "118 (InGa2Zn) 1.93 2.16 3.62 3.49 3.74 3.63 0.58", "119 (In2Ga) 1.81 2.13 4.69 4.38 4.88 4.71 0.78", "120 (In2GaZn2) 1.97 2.60 -2.44 -2.36 -2.48 -2.45 0.77", "121 (In3Ga) 1.88 2.40 2.67 2.48 2.78 2.66 0.40", "122 (In2Ga) 1.88 2.18 4.36 4.07 4.55 4.37 0.02", "123 (InGa2) 1.86 2.09 2.91 2.71 3.04 2.91 0.63", "124 (In2Ga) 1.84 2.26 4.61 4.31 4.85 4.62 0.39", "125 (InGaZn) 1.81 2.15 5.92 5.66 6.05 5.92 0.52", "126 (InGaZn) 1.80 2.05 5.41 5.12 5.57 5.40 0.32", "127 (InGa2) 1.80 2.10 4.89 4.52 5.09 4.89 0.36", "128 (In2GaZn) 1.85 2.28 2.85 2.70 3.01 2.85 0.82", "129 (InGa2) 1.82 2.23 5.00 4.71 5.15 5.01 0.74", "130 (In3Ga) 1.90 2.29 -1.45 -1.35 -1.50 -1.45 0.57", "131 (InGa2) 1.86 2.20 5.78 5.41 6.00 5.79 0.78", "132 (In2Ga) 1.84 2.20 5.34 4.97 5.59 5.35 0.68", "133 (InGaZn) 1.81 2.20 5.46 5.07 5.68 5.47 0.04", "134 (InGa2) 1.90 2.06 5.60 5.21 5.85 5.61 0.36", "135 (In3Ga) 1.94 2.29 1.85 1.79 1.89 1.86 0.93", "136 (In4) 2.11 2.39 -2.12 -2.00 -2.25 -2.11 0.40", "137 (InGaZn) 1.81 2.05 5.98 5.65 6.17 5.98 0.17", "138 (InGaZn) 1.83 2.21 5.74 5.43 5.93 5.75 0.17", "139 (InGaZn) 1.81 2.11 4.60 4.28 4.78 4.60 0.81", "140 (Zn3) 1.85 1.93 -4.68 -4.46 -4.82 -4.68 0.89", "141 (Ga2Zn) 1.84 2.02 5.28 4.95 5.46 5.28 0.64", "142 (Ga2Zn) 1.84 2.00 4.17 3.97 4.30 4.18 0.42", "143 (In3Zn) 1.95 2.24 -1.91 -1.82 -1.98 -1.90 0.38", "144 (In3Ga) 1.87 2.55 3.99 3.71 4.14 3.99 0.88", "145 (In2Ga2) 1.88 2.39 2.60 2.42 2.72 2.60 0.68", "146 (InGa2) 1.85 2.18 4.28 4.02 4.36 4.29 0.69", "147 (InGa2) 1.80 2.17 -4.28 -4.09 4.42 -4.29 0.98", "148 (In2Ga) 1.83 2.12 3.98 3.64 4.19 3.99 0.59", "149 (In2GaZn) 1.91 2.54 3.87 3.65 3.96 3.87 0.25", "150 (In2Ga2) 1.88 2.43 1.25 1.25 1.21 1.25 0.46", "151 (Ga3Zn) 1.90 2.02 2.18 2.10 2.25 2.19 0.66", "152 (InGaZn) 1.81 2.12 4.97 4.68 5.16 4.98 0.89", "153 (Ga3) 1.85 2.05 5.45 5.09 5.64 5.46 0.35", "154 (In2GaZn) 1.84 2.60 -3.98 -3.78 -4.16 -3.99 0.54", "155 (In2GaZn) 1.96 2.25 3.61 3.35 3.80 3.61 0.28", "156 (Ga2Zn) 1.83 1.93 4.92 4.60 5.08 4.93 0.18", "157 (InGaZn) 1.85 2.10 5.03 4.67 5.23 5.03 0.04", "158 (InGa2) 1.87 2.14 5.22 4.83 5.48 5.23 0.40", "159 (In2GaZn) 1.86 2.32 -1.60 -1.50 -1.70 -1.62 0.39", "160 (Ga3) 1.85 2.07 5.34 5.02 5.52 5.36 0.14", "161 (In2GaZn) 1.92 2.35 -2.90 -2.82 -3.03 -2.90 0.63", "162 (InGa2Zn) 1.88 2.28 3.03 2.90 3.05 3.04 0.75", "163 (In2GaZn) 1.90 2.36 -1.63 -1.49 -1.79 -1.64 0.87", "164 (InZn2) 1.91 2.11 4.87 4.42 5.10 4.86 0.62", "165 (InGa2) 1.80 2.17 5.04 4.68 5.23 5.06 0.63", "166 (In3Ga) 1.89 2.36 4.57 4.31 4.78 4.57 0.20", "167 (In2Zn) 2.06 2.13 6.10 5.68 6.35 6.08 0.29"], "mean_size_of_C_Q_MHz": {"all": {"r²SCAN": 3.86, "LAK": 3.62, "HSE06": 4.02, "semicore r²SCAN": 3.86}, "the 54 with 3 metals": {"r²SCAN": 4.92, "LAK": 4.59, "HSE06": 5.12, "semicore r²SCAN": 4.92}, "the 41 with 4 metals": {"r²SCAN": 2.57, "LAK": 2.43, "HSE06": 2.67, "semicore r²SCAN": 2.57}, "the 3 with 5 metals": {"r²SCAN": 2.41, "LAK": 2.34, "HSE06": 2.48, "semicore r²SCAN": 2.42}}}, "run_times": ["r²SCAN ground state, with core levels and field gradients, in VASP (168 atoms): 775 s on 16 vCPUs (AMD EPYC).", "LAK ground state, with core levels and field gradients, in VASP (168 atoms): 565 s on 16 vCPUs (Intel Xeon).", "HSE06 ground state, with core levels and field gradients, in VASP (168 atoms): 4,749 s on 16 vCPUs (AMD EPYC).", "semicore r²SCAN ground state, with core levels and field gradients, in VASP (168 atoms): 2,224 s on 16 vCPUs (AMD EPYC)."]}